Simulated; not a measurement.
{"formula": "Li3TlZn4F12", "space_group": "Im-3", "property": "orbital make-up of the electronic states", "method": {"name": "r²SCAN, with Löwdin's projections of the states", "program": "our DFT code", "known_error": "In our tests on 61 crystals, our DFT code and VASP agreed within 0.05 eV on a centre and 1 point on a share nine times in ten, but another choice of orbitals often changes a share by 10 to 60% of itself, and typically moves a centre by 0.1 eV, or by 0.3 for an early metal's d and 0.7 for a metal's p."}, "notes": ["Our DFT code projects the states on free atoms' orbitals, made orthogonal by Löwdin's method, and our own script averages over energy, so counts and shares are approximate.", "A shell's centre is the mean energy of the middle 80% of its filled states, over all its element's atoms, and its marks are the means around their 10% and 90% points. Its count includes its share of the bonds, so a formally empty shell has one too.", "What a shell has below the lowest energy that is counted, as in the 2s bands of N, O and F, is left out, so its count can be short.", "In our tests against measurement (in arXiv:1505.05245 and arXiv:2007.11150), r²SCAN put the d states of Zn and Cd 1.6 to 3.2 eV too high.", "Energies are from the valence-band top, and states are counted down to −12 eV, or −17 for Tl 6s and Zn 3d. A shell may have gaps between its marks, so its centre is a mean and needn't be a level. Weight in a distant band can pull a mark far out, and the centre too.", "The shares of the highest filled and the lowest empty state are means over any states that are degenerate with them. Those within 0.3 eV can differ, since a flatter band nearby can outweigh that state.", "These states are calculated without spin–orbit coupling, which would split Tl 6p.", "The remaining notes are on the crystal's structure and ground state.", "Without spin–orbit coupling, the gap in r²SCAN of a halide of Tl or Pb is typically about 10% too narrow."], "caution": "Some of these results are doubtful; see the notes after them.", "structure": {"cell": {"a": 7.652}, "sites": [["Li", "6b", 0, 0.5, 0.5], ["Tl", "2a", 0, 0, 0], ["Zn", "8c", 0.25, 0.25, 0.25], ["F", "24g", 0, 0.1832, 0.3169]], "relaxed_in": "r²SCAN", "starting_structure": "a calculated one from the Alexandria database"}, "values": {"filled_shells": {"Tl 6s": {"electrons_per_atom": 1.9, "centre_eV": -1.85, "lower_mark_eV": -5.8, "upper_mark_eV": -0.1}, "Tl 6p": {"electrons_per_atom": 0.5, "centre_eV": -4.04, "lower_mark_eV": -5.4, "upper_mark_eV": -2.8}, "Zn 3d": {"electrons_per_atom": 10.0, "centre_eV": -4.04, "lower_mark_eV": -5.6, "upper_mark_eV": -2.0}, "F 2p": {"electrons_per_atom": 5.8, "centre_eV": -3.56, "lower_mark_eV": -5.7, "upper_mark_eV": -1.9}}, "shares_within_0.3_eV_of_the_valence_band_top_percent": {"Tl 6s": 58, "F 2p": 39, "the rest": 3}, "shares_within_0.3_eV_of_the_conduction_band_bottom_percent": {"Tl 6p": 14, "F 2p": 9, "Tl 6s": 5, "the rest": 71}, "shares_of_the_highest_filled_state_percent": {"Tl 6s": 57, "F 2p": 42, "the rest": 1}, "shares_of_the_lowest_empty_state_percent": {"Tl 6s": 12, "F 2p": 4, "the rest": 84}}, "ground_state": {"method": "r²SCAN", "program": "our DFT code", "energy_above_hull_meV_per_atom": 43, "magnetic_order": "none"}, "notes_on_the_results": {"notes": ["The rest of the states lies in shells that aren't named, such as most elements' outer s, or in no orbital, as between the atoms. At the conduction-band bottom it is so large that the named shells are a poor description. Most metals' empty p shells aren't projected on, so their neighbours' counts and shares take in part of that weight."]}, "run_times": {"this_property": ["Our DFT code, r²SCAN single point with density of states (20 atoms, 5×5×5 k-mesh, 10×10×10 k-mesh for the density of states): 13 s on 16 vCPUs (Intel Xeon)."]}}